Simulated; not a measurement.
{"formula": "CaY2Pd3", "space_group": "P4/mmm", "property": "optical response and colour of a metal", "method": {"name": "r²SCAN", "program": "dft", "known_error": "In our tests on 21 metals, its reflectance near 633 nm missed the measured one by 4 percentage points in the median, but by 19 to 28 in copper, TiN and AuAl₂, and in an earlier test by 38 in VN."}, "notes": ["The spectrum is that of independent particles, without local fields or spin–orbit coupling. The free electrons' damping isn't calculated, but taken as 0.1 eV. The transitions between bands are smeared by 0.1 eV, and their lifetimes, which would smooth peaks and dips, are left out.", "A reflectance is a flat surface's at normal incidence, and the colour is that of its mirror reflection in daylight. They and ε are means over polarisations. The film is free-standing and has that mean ε, and the sunlight is AM1.5G. The sphere is far smaller than the wavelength, and a value for a range is a mean over photon energy.", "The lowest plasmon is taken as the first energy at which ε₁ rises through zero with an ε₂ under 2, or under 5 if that zero is sharp. The strongest peak of energy loss can lie far higher. Over 8 eV ε₁ often grazes zero, so the plasmon can be many eV wide, and another zero could have counted. Its energy hasn't been tested against measurement."], "values": {"unscreened_plasma_energy_of_free_electrons_eV": 5.59, "polarisation_of_plasmon_and_onset": "none, as they are those of the mean ε", "lowest_plasmon_eV": 10.08, "interband_onset_eV": null, "reflectance_percent": {"450 nm": 37, "550 nm": 54, "633 nm": 66, "650 nm": 67}, "permittivity_at_633_nm": {"ε1": -8.3, "ε2": 8.6}, "interband_ε2": {"0.5 eV": 32, "0.75 eV": 12, "1 eV": 15, "1.25 eV": 19, "1.5 eV": 17, "2 eV": 7.6, "3 eV": 5.3, "5 eV": 8.6}, "plasmonic_quality_−ε1/ε2_at_633_nm": 0.97, "colour_CIELAB": {"L*": 79, "a*": 3, "b*": 18, "C*": 18}, "sunlight_absorbed_by_an_opaque_piece_percent": 37, "daylight_through_a_10_nm_film_percent": 49, "width_of_hyperbolic_range_eV": 0.0, "absorption_of_a_small_sphere_in_water_um2_per_um3": {"400 to 700 nm": 35, "700 to 1350 nm": 6.4}, "mean_interband_ε2_from_800_to_2500_nm": 17}, "structure": {"cell": {"a": 3.503, "c": 10.581}, "sites": [["Ca", "1a", 0, 0, 0], ["Y", "2g", 0, 0, 0.3341], ["Pd", "1d", 0.5, 0.5, 0.5], ["Pd", "2h", 0.5, 0.5, 0.1839]], "relaxed_in": "r²SCAN", "starting_structure": "a calculated one from the Alexandria database"}, "ground_state": {"method": "r²SCAN", "program": "dft", "energy_above_hull_meV_per_atom": 9, "magnetic_order": "none"}, "notes_on_the_results": {"notes": ["The mean ε₁ first rises through zero at 3.04 eV, but with an ε₂ of 5.3 that is too damped to count as a plasmon. The lowest zero that is sharp, or has little loss, is the plasmon at 10.08 eV.", "Up to 8 eV, the mean ε₂ of the transitions between bands has local peaks of 19 at 1.3 eV and 8.9 at 5.1 eV. It is already over 1 at 0.3 eV, the lowest energy that is looked at, so no onset is given. A clear window, in which it stays under 1 just above the plasmon, is looked for only where the plasmon lies under 5 eV.", "Between 0.5 and 5 eV, a small sphere of it in water absorbs with its most prominent peak at 2.60 eV, where its cross-section for each volume is 44 μm² per μm³ and ε is −2.0 + 5.7i for the polarisation that absorbs most. The sphere's plasmon needs ε₁ near −3.5 and a small ε₂.", "From 5.41 eV to 5.71 eV, ε₁ is negative for one polarisation and positive for another, and that is the widest of several such stretches. But to count as hyperbolic it has to be larger in size than ε₂ in both, and no such range is 0.05 eV wide. Within that stretch it comes nearest at 5.52 eV, where ε is 0.98 + 7.5i across c and −0.52 + 8.1i along c."]}, "run_times": {"this_property": ["r²SCAN single point with independent-particle optics (6 atoms, 432 k-points, 114 bands, k·p interpolation between the k-points): 58 s on 4 vCPUs (AMD EPYC)."]}}